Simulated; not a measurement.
{"formula": "La4Ni", "space_group": "I4/m", "property": "plasma frequency and Fermi velocity", "method": {"name": "r²SCAN", "program": "The DFT code and BoltzTraP2 26.3.1", "known_error": "In our tests on 28 metals, its plasma frequencies missed the measured ones by 13% in the median and were mostly too high, most of all in the magnets Fe and FeSn, at 1.7 and 2.6 times the measured."}, "notes": ["BoltzTraP2 interpolated the bands from 1037 irreducible k-points. The sums over the Fermi surface are at 300 K, without spin–orbit coupling. The plasma frequency is Drude's, unscreened. All electrons are taken to have one mean free path λ, which isn't calculated. Correlations that make electrons heavier are left out.", "These are the figures of the magnetic order that is given, and can change much with that order."], "caution": "The crystal's structure or ground state is in some doubt; see the notes after the results.", "values": {"plasma_frequency_eV": 2.7, "rms_fermi_velocity_1e5_m_per_s": 3.04, "resistivity_times_mean_free_path_1e-16_ohm_m2": 22.0, "lowest_plasma_frequency_eV": 2.68, "highest_plasma_frequency_eV": 2.75, "resistivity_times_mean_free_path_along_best_axis_1e-16_ohm_m2": 20.1, "resistivity_times_mean_free_path_along_worst_axis_1e-16_ohm_m2": 23.0}, "structure": {"cell": {"a": 9.289, "c": 3.693}, "sites": [["La", "8h", 0.2496, 0.4302, 0], ["Ni", "2a", 0, 0, 0]], "relaxed_in": "r²SCAN", "starting_structure": "a calculated one from the Alexandria database"}, "ground_state": {"method": "r²SCAN", "program": "dft", "energy_above_hull_meV_per_atom": 51, "magnetic_order": "antiferromagnetic"}, "notes_on_the_results": {"notes": ["The plasma frequency is 2.68 eV in the ab plane and 2.75 along c, with a root mean square of 2.70. On their own k-mesh, these sums have 0.97 states per eV and atom at the Fermi level.", "The resistivity times λ is 23.0 × 10⁻¹⁶ Ω m² in the ab plane and 20.1 along c, with a harmonic mean of 22.0.", "The remaining notes are on the crystal's structure and ground state.", "DFT often gives a metal weak moments that the real one lacks, so this one's may not be real."]}, "run_times": {"this_property": ["r²SCAN single point with band energies, 5 runs (5 atoms, 648 k-points, spin-polarised): from 18 s (bands at 320 k-points) to 44 s (bands at 1,037 k-points) on 16 vCPUs, summing to 2.8 min.", "BoltzTraP2, band interpolation and Boltzmann transport, 3 runs (5 atoms): from 3 s (10 bands, 182 irreducible k-points) to 7 s (12 bands, 1,037 irreducible k-points) on 4 vCPUs (Intel Xeon), summing to 14 s.", "Together these used 46 vCPU-minutes."]}}